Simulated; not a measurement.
{"formula": "TaMnCo4", "space_group": "F-43m", "property": "Bader charges", "method": {"name": "r²SCAN, with Bader's analysis of the density", "program": "our DFT code", "known_error": "In our tests on over 100 crystals, our DFT code's and VASP's mean charges of an element differed by 0.01 e in the median, and by about 0.3 e at most, in perchlorates, where our DFT code's match a calculation with all the electrons."}, "notes": ["A Bader charge is not an oxidation state: in a salt it's usually smaller, and in an alloy it also counts how the atoms share the space.", "Our own script averages the atoms' charges, and gives any maximum of the density on a bond between two like atoms of a non-metal or metalloid to those atoms.", "Electrons between the atoms, as in an electride, count as an atom's unless the density has a maximum there.", "The values leave out spin–orbit coupling.", "The remaining notes are on the crystal's structure and ground state.", "r²SCAN puts the magnetic metals Cr, Fe and Co too low in energy beside many of their compounds, so one that has been made can seem unstable, most of all where that element is among its competing phases.", "r²SCAN can give a metal moments that are too large, or that the real one lacks, and can choose the wrong order."], "values": {"mean_charges_e": {"Ta": 1.15, "Mn": 0.5, "Co": -0.41}, "mean_basin_volumes_Å3": {"Ta": 14.2, "Mn": 11.7, "Co": 12.0}}, "structure": {"cell": {"a": 6.657}, "sites": [["Ta", "4a", 0, 0, 0], ["Mn", "4c", 0.25, 0.25, 0.25], ["Co", "16e", 0.6246, 0.6246, 0.6246]], "relaxed_in": "r²SCAN", "starting_structure": "a calculated one from the Alexandria database"}, "ground_state": {"method": "r²SCAN", "program": "our DFT code", "energy_above_hull_meV_per_atom": 36, "magnetic_order": "ferromagnetic"}, "run_times": {"this_property": ["Our DFT code, r²SCAN single point with Bader charges (6 atoms, 11×11×11 k-mesh, spin-polarised): 64 s on 4 vCPUs (AMD EPYC)."]}}